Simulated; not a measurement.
{"formula": "SrAgP", "space_group": "P6_3/mmc", "property": "point defect", "of": {"defect": "Sr on Ag's site"}, "method": {"name": "r²SCAN supercell at one k-point, searched from several starting structures in PBEsol, corrected for its size, and set against HSE06's band edges", "program": "VASP 6.6.1, with our DFT code for the band edges and the permittivity, and pydefect 0.10.1 for the correction", "known_error": "This sort of defect wasn't checked systematically, but donors' levels deeper than 0.1 eV were 0.4 eV from measured ones on average, and anion vacancies' 0.6 eV; formation energies were 0.5 eV off for Schottky and Frenkel pairs, nearly all in halides, and a like calculation of neutral oxygen vacancies was 0.8 eV off."}, "notes": ["Charges from +1 to −1 were calculated, in a supercell of 48 atoms whose images lie 11.3 Å apart. There, at one mean-value k-point, away from Γ, VASP relaxed eleven defect structures with PBEsol, and then, with r²SCAN, the best at each charge that the defect held. A relaxation stops, often at its first step in the second functional, once it is predicted to gain under 4 meV more in the first or 8 meV in the second, and that gain is counted. One that runs out of steps may have up to 50 meV left. The size correction (after Kumagai and Oba) uses a static permittivity of 20 to 24 by axis.", "Only the nearest neighbours are listed, so longer bonds may be left out."], "caution": "Some of these results are doubtful; see the notes after them.", "structure": {"cell": {"a": 4.407, "c": 8.321}, "sites": [["Sr", "2a", 0, 0, 0], ["Ag", "2c", "1/3", "2/3", 0.25], ["P", "2d", "1/3", "2/3", 0.75]], "relaxed_in": "r²SCAN", "starting_structure": "a measured one from the Crystallography Open Database"}, "values": {"host_band_gap_eV": 0.89, "stable_charges": [1, 0], "transition_levels": [{"charges": "+1/0", "above_valence_band_eV": 0.89, "below_conduction_band_eV": 0.0, "kind": "shallow donor"}], "formation_energy_with_fermi_level_at_valence_band_top_eV": {"+1": 1.55, "0": 2.44}, "formation_energy_with_fermi_level_in_mid_gap_eV": 2.0, "growth_for_these_energies": {"favours_the_defect": "most", "chemical_potentials_from_elements_at_0_K_eV": {"Sr": -0.99, "Ag": -0.02}, "in_equilibrium_with": ["solid SrAg₅ from the Materials Project", "solid Sr₃P₂ from the Materials Project"]}, "opposite_growth": {"chemical_potentials_from_elements_at_0_K_eV": {"Sr": -2.44, "Ag": 0.0}, "in_equilibrium_with": ["elemental Ag", "solid SrP₃ from the Materials Project"], "adds_to_formation_energy_eV": 1.47}}, "ground_state": {"method": "r²SCAN", "program": "our DFT code", "energy_above_hull_meV_per_atom": 0, "magnetic_order": "none"}, "notes_on_the_results": {"notes": ["Aligned by the mean electrostatic potential, HSE06's valence-band top lies 0.28 eV below r²SCAN's, and its conduction-band bottom 0.03 eV above r²SCAN's, whose gap is 0.58 eV with the supercell's settings. Unless it is said below, a deep level stays put while those edges move, so its depth changes by that edge's shift.", "The level (+1/0) is shallow: no deeper state of its electron was found by a search that began in PBEsol, and a hydrogen-like model with a calculated band mass of 0.11 free-electron masses binds it by under 0.01 eV.", "At a charge of +1, it has 4 P at 2.80 to 3.07 Å and 3 Sr at 3.20 Å, where Ag had 3 P at 2.54 Å and 3 Sr at 3.29 Å, and lies 0.8 Å off the site.", "At a charge of −1 the extra electrons spread widely from each of the search's usual starting structures that settled in PBEsol, whose conduction band lies too low. So four distorted starting structures were relaxed again at a k-point where that band lies 0.13 eV higher. None gave a settled structure with those electrons localised in the gap. A DX centre isn't ruled out.", "With the Fermi level at the valence-band top, the formation energy is 3.44 eV at a charge of −1. By these runs that charge is never stable, and in a larger cell the defect may not keep it.", "The remaining notes are on the crystal's structure and ground state.", "At its size, the gap in r²SCAN is typically 20 to 40% too narrow, by our tests, and can be under half the real one."]}, "run_times": {"this_property": ["Our DFT code, r²SCAN single point (6 atoms, 75 k-points): 5 s on 4 vCPUs (AMD EPYC).", "Our DFT code, HSE06 single point with band energies (6 atoms, 144 k-points, bands at 1 k-point): 20 s on 16 vCPUs (AMD EPYC).", "Our DFT code, r²SCAN single point with band energies (6 atoms, 196 k-points, bands at 4 k-points): 8 s on 4 vCPUs (AMD EPYC).", "Our DFT code, r²SCAN DFPT Γ-point phonons, permittivity and Born charges with their ground state (6 atoms, 405 k-points, further k-points of its own for the field's response): 49 s on 16 vCPUs (AMD EPYC).", "pydefect, finite-size charge corrections, 10 runs: 2 to 3 s each on 4 vCPUs, summing to 25 s.", "Its runs, timed or not, include those on the perfect crystal, and any on an element, but not those behind its hull of competing phases."]}}